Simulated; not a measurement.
{"formula": "GaAlN2", "space_group": "Pmc2_1", "property": "point defect", "of": {"defect": "Al vacancy"}, "method": {"name": "r²SCAN supercell at one k-point, searched from several starting structures in PBEsol, corrected for its size, and set against HSE06's band edges", "program": "VASP 6.6.1, with our DFT code for the band edges and the permittivity, and pydefect 0.10.1 for the correction", "known_error": "This sort of defect wasn't checked systematically, but donors' levels deeper than 0.1 eV were 0.4 eV from measured ones on average, and anion vacancies' 0.6 eV; formation energies were 0.5 eV off for Schottky and Frenkel pairs, nearly all in halides, and a like calculation of neutral oxygen vacancies was 0.8 eV off."}, "notes": ["Charges from +3 to −3 were calculated, in a supercell of 64 atoms whose images lie 9.8 Å apart. There, at one mean-value k-point, away from Γ, VASP relaxed 47 defect structures with PBEsol, and then, with r²SCAN, the best at each charge that the defect held. A relaxation stops, often at its first step in the second functional, once it is predicted to gain under 4 meV more in the first or 8 meV in the second, and that gain is counted. One that runs out of steps may have up to 50 meV left. The size correction (after Kumagai and Oba) uses a static permittivity of 8.6 to 9.7 by axis.", "At a charge of −1 or above, the vacancy's holes can bond the anions around it in many ways. So further starting structures brought those anions together, or moved one towards the empty site. The most promising new structures, if any, were also relaxed in r²SCAN, and count where it finds them clearly lower. A still lower one isn't ruled out.", "The remaining notes are on the crystal's structure and ground state.", "The gap in r²SCAN is typically 20 to 30% too narrow, by our tests."], "caution": "Some of these results are doubtful; see the notes after them.", "values": {"stable_charges": null, "transition_levels": null, "formation_energy_with_fermi_level_at_valence_band_top_eV": null, "formation_energy_with_fermi_level_in_mid_gap_eV": null}, "structure": {"cell": {"a": 3.145, "b": 5.438, "c": 5.093}, "sites": [["Ga", "2a", 0, 0.1683, 0], ["Al", "2b", 0.5, 0.3342, 0.4995], ["N", "2a", 0, 0.1734, 0.385], ["N", "2b", 0.5, 0.3404, 0.8712]], "relaxed_in": "r²SCAN", "starting_structure": "an ordered model of a disordered alloy, made by putting other elements into a structure from the Materials Project or the Crystallography Open Database and relaxing it with the learned potential PET-OMat"}, "ground_state": {"method": "r²SCAN", "program": "our DFT code", "energy_above_hull_meV_per_atom": 3, "magnetic_order": "none"}, "notes_on_the_results": {"notes": ["The band edges are HSE06's, by our DFT code, 4.4 eV apart. Aligned by the mean electrostatic potential, HSE06's valence-band top lies 0.62 eV below r²SCAN's, and its conduction-band bottom 0.20 eV above r²SCAN's, whose gap is 3.57 eV with the supercell's settings. Unless it is said below, a deep level stays put while those edges move, so its depth changes by that edge's shift.", "The defect's levels aren't settled, since at a charge of −1 a run didn't finish or didn't settle.", "The study goes on without counting those runs of the defect, so none of the numbers below is settled. That leaves no calculated state at a charge of −1, though one there may be stable. It may lie far lower, so any formation energy below may be far too high, and any charge beyond those that were calculated is a guess. As the Fermi level rises through the gap, the defect's charge goes from +3 to +2, then +1, then −2, then −3. (+3/+2) lies 0.92 eV above the valence-band top and 3.46 eV below the conduction-band bottom. (+2/+1) lies 1.36 eV above the valence-band top and 3.01 eV below the conduction-band bottom. (+1/−2) isn't settled: at a charge of 0, a further hole may well be held like the one before it, but this method can't show by how much. The charge of +1 may not be stable at all, since the state at a charge of −1 may lie lower. (−2/−3) lies 2.95 eV above the valence-band top and 1.43 eV below the conduction-band bottom: its hole traps itself on a single N (one with 1 Al and 2 Ga neighbours). That comes from the closed shell's own orbital, counted from the band edge, which avoids the self-interaction that spreads such a carrier. This level moves with that edge, so HSE06's shift is no part of its depth.", "At a charge of −3, its 4 nearest N (at first 1.89 Å away) move about 0.25 Å outwards. At a charge of +1, one N atom nearby moves 2.1 Å, into the empty site, and then has 3 N at 1.54 to 1.56 Å. At a charge of +2, with one unpaired electron and 50% of the atoms' spin on one N, one N atom nearby moves 2.3 Å, into the empty site, and then has 3 N at 1.46 Å. At a charge of +3, one N atom nearby moves 2.0 Å, into the empty site, and then has 3 N at 1.54 Å. At a charge of −2 the defect has the trapped hole. 68% of its orbital is on one N. The N's bond to Al, of 1.79 Å, lengthens by 0.07 Å, and its 2 bonds to Ga, of 1.85 Å, lengthen by 0.07 Å.", "Formation energy, not settled: 7.06 eV with the Fermi level in mid-gap (4.71 eV at the valence-band top and 1.26 eV at the conduction-band bottom), under the conditions of growth that favour the defect most, with a chemical potential, counted from the element at 0 K, of −2.23 eV for Al, in equilibrium with N₂ gas at 1000 K and 1 bar and solid AlN from the Materials Project. Under the conditions that favour it least, it costs 0.28 eV more. These energies put the crystal 3 meV per atom above its competing phases of other formulas, which is within the functional's error, so it is taken as level with them, which narrows the chemical potentials' range or fixes them.", "At a charge of −2 the defect can capture an electron from the conduction-band bottom, which frees 1.43 eV. Its luminescence isn't settled, since its levels aren't, so these numbers are only for information. The atoms then move, by 1.3 amu^½ Å in mass-weighted distance, and give 0.65 eV to phonons, so the emission peaks at 0.78 eV. Of that relaxation, 0.25 eV is the correction for the cell's size, mostly for the ions' polarisation beyond it. The motion and its forces are only those within the cell. By the forces that set off that motion, the phonons' mean energy is 69 meV, and so the Huang–Rhys factor is 9.5. That makes the band 0.50 eV wide at half its height in the cold, and 0.53 eV at 300 K. The two states' parabolas cross 0.23 eV up, which is the classical barrier to capture without light. Any error in HSE06's gap passes into these energies.", "These further numbers aren't settled. A state at a charge of 0 isn't counted, since this method can't put a further, loosely held hole on the same footing as the trapped first one. If it is counted, then by r²SCAN's own states, at +3, +2, +1, 0, −2 and −3, without the trapped one, (+3/0) lies 0.83 eV above the valence-band top, and (0/−2) lies 2.13 eV below the conduction-band bottom.", "At a charge of +1, +2 and +3 it has in effect become N on Al's site beside a vacancy of N. No barrier to that change was calculated, so a plain vacancy may persist, with other levels. Only the nearest neighbours are listed, so longer bonds may be left out."]}, "run_times": {"this_property": ["Our DFT code, r²SCAN single point (8 atoms, 108 k-points): 5 s on 4 vCPUs (AMD EPYC).", "Our DFT code, HSE06 single point (8 atoms, 72 k-points): 9 s on 16 vCPUs (AMD EPYC).", "Our DFT code, r²SCAN single point with band energies (8 atoms, 250 k-points, bands at 4 k-points): 7 s on 4 vCPUs (AMD EPYC).", "Our DFT code, r²SCAN DFPT Γ-point phonons, permittivity and Born charges with their ground state (8 atoms, 108 k-points, further k-points of its own for the field's response): 10 s on 16 vCPUs (AMD EPYC).", "pydefect, finite-size charge corrections, 54 runs: 1 to 3 s each on 4 vCPUs, summing to 2.0 min.", "Its runs, timed or not, include those on the perfect crystal, and any on an element, but not those behind its hull of competing phases."]}}